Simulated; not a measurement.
{"formula": "Hf2ON2", "space_group": "P1", "property": "elastic stiffness", "method": {"name": "r²SCAN, from the stresses under strains of about 1% with the atoms relaxed, at 0 K", "program": "dft", "known_error": "In our tests of r²SCAN on semiconductors and insulators without moments, the bulk modulus was typically 6% from the measured one (167 crystals), and the shear modulus 4%, mostly too high (57)."}, "notes": ["The constants are the independent ones, in Voigt's notation, with x along a and y in the plane of a and b.", "The first three moduli are a polycrystal's, as Hill's means of Reuss's and Voigt's bounds, and they give the sound speeds and the Debye temperature. The hydrostatic bulk modulus is a single crystal's, in the limit of zero pressure. The minimum conductivity is Cahill's estimate of what vibrations alone would carry in the same solid fully disordered, at high temperature, and isn't the crystal's.", "An elastically stable crystal can still have unstable vibrations.", "The values leave out spin–orbit coupling.", "The remaining notes are on the crystal's structure and ground state.", "The gap in r²SCAN is typically 20 to 30% too narrow, by our tests."], "values": {"bulk_modulus_GPa": 225, "shear_modulus_GPa": 108, "young_modulus_GPa": 280, "poisson_ratio": 0.29, "elastically_stable": true, "elastic_constants_GPa": {"C11": 373, "C12": 148, "C13": 153, "C22": 374, "C23": 156, "C33": 366, "C44": 111, "C55": 107, "C66": 106, "C14": 0.2, "C15": -0.1, "C16": 0.2, "C24": 0.1, "C25": 1.6, "C26": -8.6, "C34": 1.8, "C35": 1.8, "C36": 5.3, "C45": 8.5, "C46": 0.8, "C56": -0.2}, "density_g_per_cm3": 10.5, "hydrostatic_bulk_modulus_GPa": 225, "bulk_modulus_bounds_GPa": [225, 225], "shear_modulus_bounds_GPa": [108, 109], "universal_anisotropy_index": 0.02, "bulk_over_shear_modulus": 2.08, "young_moduli_along_x_y_z_GPa": [287, 284, 275], "linear_compressibilities_along_x_y_z_per_TPa": [1.49, 1.46, 1.49], "longitudinal_sound_speed_km_per_s": 5.94, "transverse_sound_speed_km_per_s": 3.21, "mean_sound_speed_km_per_s": 3.59, "debye_temperature_K": 458, "minimum_lattice_thermal_conductivity_W_per_m_K": 1.3}, "structure": {"cell": {"a": 8.685, "b": 8.699, "c": 8.708, "alpha": 109.26, "beta": 109.55, "gamma": 109.38}, "sites": [["Hf", "1a", 0, 0, 0], ["Hf", "1a", 0.0005, 0.4914, 0.5006], ["Hf", "1a", 0.033, 0.7425, 0.2722], ["Hf", "1a", 0.2121, 0.4555, 0.2378], ["Hf", "1a", 0.2409, 0.28, 0.5173], ["Hf", "1a", 0.2476, 0.7727, 0.0282], ["Hf", "1a", 0.2792, 0.0222, 0.7332], ["Hf", "1a", 0.4701, 0.24, 0.215], ["Hf", "1a", 0.4953, 0.4992, 0.9863], ["Hf", "1a", 0.5015, 0.9807, 0.4815], ["Hf", "1a", 0.5288, 0.7482, 0.7749], ["Hf", "1a", 0.7139, 0.9552, 0.2392], ["Hf", "1a", 0.7484, 0.1984, 0.9531], ["Hf", "1a", 0.7577, 0.71, 0.4509], ["Hf", "1a", 0.7918, 0.5296, 0.7413], ["Hf", "1a", 0.9724, 0.239, 0.7038], ["O", "1a", 0.2279, 0.9829, 0.9405], ["O", "1a", 0.2582, 0.0243, 0.4735], ["O", "1a", 0.458, 0.4986, 0.2178], ["O", "1a", 0.5393, 0.4817, 0.7556], ["O", "1a", 0.5496, 0.2674, 0.0106], ["O", "1a", 0.7172, 0.267, 0.7254], ["O", "1a", 0.757, 0.7613, 0.7171], ["O", "1a", 0.948, 0.4577, 0.2131], ["N", "1a", 0.0064, 0.2331, 0.9562], ["N", "1a", 0.0364, 0.7678, 0.5366], ["N", "1a", 0.041, 0.5215, 0.761], ["N", "1a", 0.2316, 0.2512, 0.7604], ["N", "1a", 0.2412, 0.2148, 0.2609], ["N", "1a", 0.2726, 0.5365, 0.5215], ["N", "1a", 0.2728, 0.7173, 0.2535], ["N", "1a", 0.4487, 0.7128, 0.9706], ["N", "1a", 0.4888, 0.9537, 0.7193], ["N", "1a", 0.5077, 0.0345, 0.2602], ["N", "1a", 0.7235, 0.4512, 0.4568], ["N", "1a", 0.738, 0.9563, 0.5068], ["N", "1a", 0.7666, 0.7216, 0.213], ["N", "1a", 0.7727, 0.004, 0.0336], ["N", "1a", 0.9649, 0.2179, 0.4389], ["N", "1a", 0.9876, 0.7561, 0.0223]], "relaxed_in": "r²SCAN", "starting_structure": "a calculated one from the Materials Project"}, "ground_state": {"method": "r²SCAN", "program": "dft", "energy_above_hull_meV_per_atom": 2, "magnetic_order": "none"}, "run_times": {"this_property": ["r²SCAN relaxation in a fixed cell for the elastic constants, 13 runs (40 atoms, 48 k-points): from 79 s to 5.0 min (both of those: 5 steps) on 16 vCPUs, summing to 42 min."]}}